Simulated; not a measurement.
{"formula": "LaTaON2", "space_group": "P2_1/c", "property": "spin–orbit splittings at the band edges", "method": {"name": "r²SCAN with spin–orbit coupling", "program": "dft", "known_error": "In our tests on 11 semiconductors with no atom heavier than tellurium, r²SCAN's split-off energies were typically 5% under the measured ones (in Carrier and Wei, arXiv:cond-mat/0403409), while its gaps are usually too narrow, and its spin splittings have had only one test against measurement (Sakano et al., arXiv:1205.3005)."}, "notes": ["The bands, and so the gap, were made self-consistent with spin–orbit coupling, with no atom moved.", "The crystal has an inversion, which with time reversal keeps every level twofold, so no band's spins are split.", "Coordinates of k are in the reciprocal axes of the conventional cell.", "The remaining notes are on the crystal's structure and ground state.", "The gap in r²SCAN is typically 20 to 30% too narrow, by our tests."], "values": {"r²SCAN_gap_without_the_coupling_eV": 1.68, "r²SCAN_gap_with_the_coupling_eV": 1.63, "valence_top_at": "near k = (0.5, 0.46, 0)", "conduction_bottom_at": "Γ", "valence_spin_splitting_meV": 0, "valence_spin_splitting_coefficient_α_eV_Å": 0, "conduction_spin_splitting_meV": 0, "conduction_spin_splitting_coefficient_α_eV_Å": 0}, "measured": ["Measured on LaTaN2O (alloy, C2/m): band gap 1.9 eV (optical measurement).", "Measured on LaTaON2 (phase not stated): optical gap 2.0 eV (powder, diffuse reflectance onset).", "Measured on LaTaON2 (perovskite): optical gap 2.0 eV (powder, 298 K, diffuse reflectance onset)."], "structure": {"cell": {"a": 5.694, "b": 5.665, "c": 8.179, "beta": 90.03}, "sites": [["La", "4e", 0.2417, 0.2493, 0], ["Ta", "4e", 0.2631, 0.7459, 0.7497], ["O", "4e", 0.0638, 0.0708, 0.7488], ["N", "4e", 0.2211, 0.747, 0.5001], ["N", "4e", 0.4482, 0.0469, 0.2513]], "relaxed_in": "r²SCAN", "starting_structure": "a calculated one from the Open Quantum Materials Database"}, "ground_state": {"method": "r²SCAN", "program": "dft", "energy_above_hull_meV_per_atom": 0, "magnetic_order": "none"}, "notes_on_the_results": {"notes": ["Without the coupling, neither edge is a threefold level that lies clear of the other bands, so no split-off energy is given.", "The remaining notes are on the crystal's structure and ground state.", "The crystal's structure is within 0.1 Å of space group Pbcm."]}, "run_times": {"this_property": ["r²SCAN+SOC single point with band energies (20 atoms, 36 k-points, with a search for the band edges over many further k-points): 19 s on 16 vCPUs (AMD EPYC)."]}}